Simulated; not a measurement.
{"formula": "Y5Ni", "space_group": "C2/m", "property": "orbital make-up of the electronic states", "method": {"name": "r²SCAN, with Löwdin's projections of the states", "program": "our DFT code", "known_error": "In our tests on 61 crystals, our DFT code and VASP agreed within 0.05 eV on a centre and 1 point on a share nine times in ten, but another choice of orbitals often changes a share by 10 to 60% of itself, and typically moves a centre by 0.1 eV, or by 0.3 for an early metal's d and 0.7 for a metal's p."}, "notes": ["Our DFT code projects the states on free atoms' orbitals, made orthogonal by Löwdin's method, and our own script averages over energy, so counts and shares are approximate.", "A shell's centre is the mean energy of the middle 80% of its filled states, over all its element's atoms, and its marks are the means around their 10% and 90% points. Its count includes its share of the bonds, so a formally empty shell has one too.", "Energies are from the Fermi level, and states are counted down to −12 eV, or −17 for Y 4d. A shell may have gaps between its marks, so its centre is a mean and needn't be a level. Weight in a distant band can pull a mark far out, and the centre too.", "Densities of states are of both spins, and are converged to about 5%, except beside narrow peaks and in dips. Those at the Fermi level are averaged over about 0.1 eV, so beside a steep edge they take in its tail.", "The rest of the states lies in shells that aren't named, such as most elements' outer s, or in no orbital, as between the atoms. Most metals' empty p shells aren't projected on, so their neighbours' counts and shares take in part of that weight.", "The d shell of Y is wide enough to take in part of the neighbours' states, so its weight in the filled states and at the Fermi level can be too high."], "caution": "The crystal's structure or ground state is in some doubt; see the notes after the results.", "values": {"filled_shells": {"Y 4d": {"electrons_per_atom": 2.1, "centre_eV": -1.23, "lower_mark_eV": -2.6, "upper_mark_eV": -0.3}, "Ni 3d": {"electrons_per_atom": 8.8, "centre_eV": -2.0, "lower_mark_eV": -2.5, "upper_mark_eV": -1.3}}, "states_at_the_fermi_level_per_eV_per_atom": 0.83, "mean_states_per_eV_per_atom_in_ranges_from_the_fermi_level": {"−1.5 to 0 eV": 1.0, "−0.3 to 0 eV": 0.92, "0 to 0.3 eV": 1.2, "0 to 1.5 eV": 1.28}, "shares_at_the_fermi_level_percent": {"Y 4d": 77, "Ni 3d": 8, "the rest": 15}, "states_at_the_fermi_level_per_eV_per_atom_of_its_element": {"Y 4d": 0.76, "Ni 3d": 0.41}}, "structure": {"cell": {"a": 12.181, "b": 3.58, "c": 8.573, "beta": 112.38}, "sites": [["Y", "2a", 0, 0, 0], ["Y", "4i", 0.3304, 0, 0.2105], ["Y", "4i", 0.3735, 0, 0.6206], ["Ni", "2c", 0, 0, 0.5]], "relaxed_in": "r²SCAN", "starting_structure": "a calculated one from the Alexandria database"}, "ground_state": {"method": "r²SCAN", "program": "our DFT code", "energy_above_hull_meV_per_atom": 90, "magnetic_order": "antiferromagnetic", "kind_of_order_is_decided_in_this_method": false}, "notes_on_the_results": {"notes": ["Within 1.5 eV of the Fermi level the density of states, per eV and atom and averaged over about 0.1 eV, is highest (1.43) at +0.90 eV. Within 1.5 eV of the Fermi level it is lowest (0.77) at −0.05 eV.", "The remaining notes are on the crystal's structure and ground state.", "The magnetic order is undecided, since the lowest states are too close to rank with confidence. DFT often gives a metal weak moments that the real one lacks, so this one's may not be real."]}, "run_times": {"this_property": ["Our DFT code, r²SCAN single point with density of states (12 atoms, 200 k-points, 864-point k-mesh for the density of states, spin-polarised): 4.7 min on 16 vCPUs (AMD EPYC)."]}}